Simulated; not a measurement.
{"formula": "Y6GeC2S3", "space_group": "C2/m", "property": "optical response and colour of a metal", "method": {"name": "r²SCAN", "program": "dft", "known_error": "In our tests on 21 metals, its reflectance near 633 nm missed the measured one by 4 percentage points in the median, but by 19 to 28 in copper, TiN and AuAl₂, and in an earlier test by 38 in VN."}, "notes": ["The spectrum is that of independent particles, without local fields or spin–orbit coupling. The free electrons' damping isn't calculated, but taken as 0.1 eV. The transitions between bands are smeared by 0.1 eV, and their lifetimes, which would smooth peaks and dips, are left out.", "A reflectance is a flat surface's at normal incidence, and the colour is that of its mirror reflection in daylight. They and ε are means over polarisations. The film is free-standing and has that mean ε, and the sunlight is AM1.5G. The sphere is far smaller than the wavelength, and a value for a range is a mean over photon energy. The dip is the lowest clear local minimum from 390 to 750 nm, and its place is only rough.", "The lowest plasmon is taken as the first energy at which ε₁ rises through zero with an ε₂ under 2, or under 5 if that zero is sharp. The strongest peak of energy loss can lie far higher. Over 8 eV ε₁ often grazes zero, so the plasmon can be many eV wide, and another zero could have counted. Its energy hasn't been tested against measurement."], "structure": {"cell": {"a": 17.002, "b": 3.801, "c": 7.888, "beta": 104.15}, "sites": [["Y", "4i", 0.1699, 0, 0.1178], ["Y", "4i", 0.1772, 0, 0.5629], ["Y", "4i", 0.4859, 0, 0.7388], ["Ge", "2a", 0, 0, 0], ["C", "4i", 0.3291, 0, 0.6585], ["S", "2c", 0, 0, 0.5], ["S", "4i", 0.3351, 0, 0.1691]], "relaxed_in": "r²SCAN", "starting_structure": "a calculated one from the Alexandria database"}, "values": {"unscreened_plasma_energy_of_free_electrons_eV": 1.79, "least_unscreened_plasma_energy_over_polarisations_eV": 1.6, "polarisation_of_plasmon_and_onset": "in the direction in which the crystal conducts best", "lowest_plasmon_eV": 16.59, "interband_onset_eV": null, "reflectance_percent": {"450 nm": 27, "550 nm": 32, "633 nm": 33, "650 nm": 33}, "permittivity_at_633_nm": {"ε1": 6.6, "ε2": 8.2}, "dip_in_reflectance": {"wavelength_nm": 430, "reflectance_percent": 26}, "interband_ε2": {"0.5 eV": 6.7, "0.75 eV": 10, "1 eV": 9.4, "1.25 eV": 8.5, "1.5 eV": 8.6, "2 eV": 8.2, "3 eV": 5.6, "5 eV": 6.8}, "colour_CIELAB": {"L*": 63, "a*": 0, "b*": 6, "C*": 6}, "sunlight_absorbed_by_an_opaque_piece_percent": 67, "daylight_through_a_10_nm_film_percent": 47, "width_of_hyperbolic_range_eV": 0.0, "absorption_of_a_small_sphere_in_water_um2_per_um3": {"400 to 700 nm": 14, "700 to 1350 nm": 6.1}, "mean_interband_ε2_from_800_to_2500_nm": 8.9}, "ground_state": {"method": "r²SCAN", "program": "dft", "energy_above_hull_meV_per_atom": 62, "magnetic_order": "none"}, "notes_on_the_results": {"notes": ["The free electrons' plasma energy is 1.79 eV (2.1 along b, 1.7 at 3° from c and 1.6 nearly perpendicular to the bc plane). The plasmon is given for light polarised in the direction in which the crystal conducts best. That polarisation's ε₁ first rises through zero at 0.38 eV, but with an ε₂ of 15 that is too damped to count as a plasmon. The lowest zero that is sharp, or has little loss, is the plasmon at 16.59 eV.", "Up to 8 eV, the mean ε₂ of the transitions between bands has local peaks of 10 at 0.8 eV, 7.5 at 4.5 eV and 8.1 at 6.8 eV. For light polarised in the direction in which the crystal conducts best, the ε₂ of the transitions between bands is already over 1 at 0.3 eV, the lowest energy that is looked at, so no onset is given. A clear window, in which it stays under 1 just above the plasmon, is looked for only where the plasmon lies under 5 eV.", "At 633 nm, depending on the polarisation, the reflectance runs from 32 to 34%, a contrast of 3 points by the unrounded values.", "The absorption of a small sphere of it in water has no strong, clear peak between 0.5 and 5 eV, but rises to 38 μm² per μm³ by 5 eV. The sphere's plasmon needs ε₁ near −3.5 and a small ε₂.", "From 6.90 eV to 7.43 eV, ε₁ is negative for one polarisation and positive for another. But to count as hyperbolic it has to be larger in size than ε₂ in both, and no such range is 0.05 eV wide. Within that stretch it comes nearest at 7.22 eV, where ε is −0.76 + 7.1i along b and 0.82 + 7.9i at 32° from a."]}, "run_times": {"this_property": ["r²SCAN single point with independent-particle optics (12 atoms, 288 k-points, 144-point k-mesh for the optics, 155 bands, k·p interpolation between the k-points): 50 s on 16 vCPUs (AMD EPYC)."]}}